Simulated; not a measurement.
{"formula": "Ca5SeS4", "space_group": "C2/m", "property": "point defect", "of": {"defect": "Se on S's site", "site": ["S", "4i", 0.4006, 0, 0.0993]}, "method": {"name": "HSE06 supercell at one k-point, with the atoms held where r²SCAN left them after a search in PBEsol, and corrected for its size", "program": "VASP 6.6.1, with our DFT code for the band gap and the permittivities, and pydefect 0.10.1 for the correction"}, "notes": ["VASP then ran HSE06 on one of the defect's structures and on the perfect cell, with the atoms held. Those are the states that were stable in r²SCAN or might become so, and the hybrid hasn't tested any other charge. The valence-band top is the perfect cell's highest level, moved by r²SCAN's step from its k-point to the true top, and the gap of 3.2 eV is HSE06's by our DFT code.", "An electron that might trap itself beside it wasn't sought. Only the nearest neighbours are listed, so longer bonds may be left out.", "The remaining notes are on the crystal's structure and ground state.", "The gap in r²SCAN is typically 20 to 30% too narrow, by our tests."], "caution": "Some of these results are doubtful; see the notes after them.", "structure": {"cell": {"a": 13.471, "b": 4.06, "c": 9.952, "beta": 119.5}, "sites": [["Ca", "2a", 0, 0, 0], ["Ca", "4i", 0.2022, 0, 0.805], ["Ca", "4i", 0.3968, 0, 0.6038], ["Se", "2c", 0, 0, 0.5], ["S", "4i", 0.2004, 0, 0.298], ["S", "4i", 0.4006, 0, 0.0993]], "relaxed_in": "r²SCAN", "starting_structure": "a calculated one from the Alexandria database"}, "values": {"host_band_gap_eV": 3.23, "stable_charges": [0], "transition_levels": []}, "ground_state": {"method": "r²SCAN", "program": "our DFT code", "energy_above_hull_meV_per_atom": 6, "magnetic_order": "none"}, "notes_on_the_results": {"notes": ["Charges from +2 to −2 were calculated, in a supercell of 50 atoms whose images lie 10.0 Å apart. There, at one mean-value k-point, away from Γ, VASP relaxed 18 defect structures with PBEsol, and then, with r²SCAN, the best at each charge that the defect held. A relaxation stops, often at its first step in the second functional, once it is predicted to gain under 4 meV more in the first or 8 meV in the second, and that gain is counted. One that runs out of steps may have up to 50 meV left. The size correction (after Kumagai and Oba) uses a static permittivity of 10.9 to 11.0 by axis. Of two sites it is on the one that is lowest at a charge of 0, by 0.00 eV in PBEsol. Its other charges were started only there, and on another site its levels may differ.", "The defect is neutral at every Fermi level, with no level found in the gap. No positive state was found to be stable in the gap. No negative state was found to be stable in the gap.", "Counting from the valence-band top, the study from r²SCAN's energies, in the same gap, has no level in the gap.", "At a charge of 0, it has 6 Ca at 2.89 to 2.92 Å, where S had 6 Ca at 2.83 to 2.87 Å.", "HSE06 often makes so wide a gap too narrow, by a few tenths of an eV or, in the widest, by over 2 eV, so levels may lie further from one edge or both than is given, and one just inside the true gap may be missed."], "on_the_method": {"known_error": "This sort of defect wasn't checked systematically, but donors' levels deeper than 0.1 eV were 0.3 eV from measured ones on average, and anion vacancies' 0.5 eV."}}, "run_times": {"this_property": ["Our DFT code, r²SCAN single point (10 atoms, 48 k-points): 5 s on 4 vCPUs (AMD EPYC).", "Our DFT code, HSE06 single point with band energies (10 atoms, 54 k-points, bands at 2 k-points): 95 s on 16 vCPUs (AMD EPYC).", "Our DFT code, r²SCAN single point with band energies (10 atoms, 108 k-points, bands at 4 k-points): 15 s on 4 vCPUs (AMD EPYC).", "Our DFT code, r²SCAN DFPT Γ-point phonons, permittivity and Born charges with their ground state (10 atoms, 48 k-points, further k-points of its own for the field's response): 38 s on 16 vCPUs (AMD EPYC).", "pydefect, finite-size charge corrections, 21 runs: 2 to 3 s each on 4 vCPUs (Intel Xeon), summing to 43 s.", "Its runs, timed or not, include those on the perfect crystal, and the semilocal search for the defect's structures."]}}